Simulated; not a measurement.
{"material": "amorphous SiO₂/largely crystalline HfO₂ with an oxide layer of 75% Dy and 25% Ge", "family": "dipole layers between amorphous silica and largely crystalline hafnia", "design": {"dopant": "Ge", "codopant": "Dy", "share": 75}, "added_cations_1e14_per_cm2": {"Dy": 5.44, "Ge": 1.81}, "method": "Learned potentials made this structure. NEP89 quenched the two films, and PET-MAD relaxed them, and then, with every mass set to 25 u, melted the middle of the stack at 5000 K, held it at 3200 K for 4.5 ps, cooled it to 1400 K in 9 ps and then to 100 K, and relaxed it. r²SCAN in our DFT code at 500 eV (PAW, Γ point, dipole correction) then relaxed it for up to 12 steps, towards 0.12 eV/Å. Atoms tagged 0 stayed where the potentials put them, and those tagged 2 moved as one body. The undoped stacks' and crystalline oxides' values were calculated beforehand in our DFT code, with the same PAW files. A threshold shift is the vacuum step of a blank, which is the same stack with a layer of HfO₂, less this stack's. The learned potential is poor for open 4f shells, so it melted Y in place of Dy, and only the DFT relaxation tells the two apart. There Dy is trivalent, with its 4f electrons held in the core, so their levels are left out of the gap.", "check_against_measurements": "This method missed its check: for six elements, differences between mean shifts were 0.32 V off, where 0.25 was allowed and predicting no change gives 0.44. That supports a large change's direction, and not its size. The other quantities are unchecked. Measured with Dy alone, in other stacks: about −0.25 V from a 1 nm cap, of which an unknown share reached the interface (Van Elshocht et al., Journal of Vacuum Science and Technology B 27, 209, 2009). No measured shift was compared for Ge.", "limits": "There is no silicon channel, gate metal or fixed charge, and the layer was put at the interface by hand. The potentials have no explicit long-range electrostatics. PET-MAD's energies favour large dipoles more than r²SCAN's do, so it probably exaggerates differences between layers. The slab's free faces can set its gap. The melt's height is fixed by an assumed volume for each oxide, which the added thickness mostly repeats.", "note": "This is one small glass. Its step scatters from glass to glass by 0.6 to 1.2 V, depending on the layer, so only the mean of many is a prediction. A state's shares are as our DFT code divides it among the atoms, and another division would give other shares.", "caution": "Some of these results are doubtful; see the notes after them.", "zero_of_the_shifts": "The blank only adds HfO₂ to HfO₂, which should shift nothing, yet its vacuum step lies 0.26 ± 0.05 V from that of the stack with no layer, for an unknown cause. So the zero of these shifts is unsure by about that much, and those from the blank were mostly more negative than the measured ones.", "threshold_shift_of_all_cells_V": {"mean": -0.312, "standard_error": 0.073, "cells": 125, "mean_from_the_stack_with_no_layer": -0.043}, "r2SCAN": {"vacuum_step_hafnia_less_silica_eV": -0.539, "slab_gap_eV": 0.925, "highest_filled_state_shares": {"O": 0.95, "Si": 0.0, "Hf": 0.05, "Dy": 0.0, "Ge": 0.0}, "lowest_empty_state_shares": {"O": 0.48, "Si": 0.04, "Hf": 0.0, "Dy": 0.01, "Ge": 0.47}, "threshold_shift_V": -1.083, "largest_force_left_eV_per_angstrom": 9.037, "dopants": {"Dy": {"effective_coordination_number": 4.82, "oxygen_bond_angstrom": 2.234, "share_of_its_oxygens_on_Si": 0.41, "share_of_its_oxygens_on_Hf": 0.72}, "Ge": {"effective_coordination_number": 3.05, "oxygen_bond_angstrom": 1.699, "share_of_its_oxygens_on_Si": 0.57, "share_of_its_oxygens_on_Hf": 0.43}}, "Si_O_Si_bridges": 38, "oxygens_on_one_Si": 20, "O_O_bonds": 0}, "structure_from_the_learned_potentials": {"cell_angstrom": [10.5, 10.5, 29.0], "elements": "O Si O Si O O O Si Si Si Si O O O O O O O Si O O O O O O O O Si Si O O O Si Si Si Si O O O O O Si O Si Si O O Si O O O Si Si Si O O Si O O O O O O O O O O Si Si O O Si O O O O Hf O Hf O Hf O O O O O O O Hf O O O O Hf O Hf Hf Hf Hf Hf O O O O O O O O Hf Hf O O O O O O O O Hf Hf O O Hf O Hf O O Hf O Hf O Hf O O Hf O Hf O Hf Hf O Hf O O O Dy Ge O O O O O O Ge Dy O O O O O Dy Dy O Dy Dy", "tags": "111000110111011110001100110111010010110011110001111000000001000001000001122112111111121221121221221122221211112111222112122222222112112122121122111111111111111111111", "positions_angstrom": [[0.43, 5.214, 11.696], [5.012, 2.006, 10.962], [6.162, 2.405, 9.81], [8.991, 2.382, 6.358], [5.299, 9.043, 7.257], [9.316, 6.219, 5.272], [9.811, 6.444, 15.956], [8.28, 0.382, 11.923], [4.609, 7.704, 7.84], [8.246, 1.216, 16.254], [3.245, 1.306, 15.929], [1.982, 0.014, 10.502], [9.418, 9.768, 7.62], [7.534, 1.414, 12.938], [7.339, 5.396, 10.028], [2.725, 8.897, 13.107], [4.16, 5.246, 9.697], [3.86, 3.095, 8.146], [1.38, 1.75, 6.717], [6.755, 5.609, 5.265], [5.264, 3.175, 12.087], [4.388, 7.812, 9.439], [10.026, 8.776, 5.271], [5.055, 3.831, 6.006], [7.436, 9.364, 12.167], [8.258, 0.982, 10.354], [8.08, 2.36, 7.712], [3.677, 6.669, 10.369], [0.85, 5.495, 10.163], [2.029, 6.738, 10.337], [10.437, 7.407, 7.47], [3.021, 10.176, 15.981], [5.292, 5.45, 5.938], [2.692, 6.386, 6.289], [2.704, 0.97, 9.475], [8.342, 5.941, 8.898], [9.202, 4.857, 13.651], [9.953, 5.677, 9.393], [0.071, 2.704, 6.631], [8.96, 0.892, 5.654], [1.769, 4.29, 9.573], [10.174, 7.65, 14.978], [7.98, 4.632, 17.864], [7.986, 8.044, 12.984], [9.948, 10.167, 6.122], [8.339, 5.241, 7.457], [8.464, 3.611, 5.439], [7.389, 1.58, 9.082], [8.843, 6.976, 12.082], [0.395, 7.013, 13.585], [5.156, 0.583, 11.712], [4.161, 2.634, 6.624], [5.199, 0.071, 7.772], [8.218, 5.172, 5.838], [0.951, 0.298, 6.119], [2.693, 2.35, 5.952], [10.4, 7.28, 5.839], [2.547, 5.174, 7.382], [3.906, 0.121, 8.751], [10.332, 8.625, 9.853], [8.208, 7.57, 8.739], [5.4, 6.366, 7.305], [3.919, 6.022, 5.255], [6.625, 0.3, 8.48], [1.715, 1.569, 8.281], [3.498, 2.117, 10.371], [4.995, 1.237, 6.646], [9.597, 8.398, 8.47], [3.162, 4.442, 8.71], [3.12, 7.67, 7.183], [1.366, 6.71, 5.438], [9.967, 5.918, 12.774], [6.656, 6.438, 16.087], [1.834, 9.817, 23.741], [1.835, 6.319, 23.745], [7.43, 10.334, 16.363], [6.733, 2.906, 18.49], [1.832, 2.816, 23.741], [2.885, 8.327, 15.091], [3.201, 1.714, 17.531], [4.138, 1.083, 19.481], [0.117, 7.998, 18.171], [2.536, 4.592, 17.89], [8.786, 8.33, 14.348], [5.33, 8.101, 18.003], [4.239, 4.569, 21.732], [0.151, 6.252, 20.042], [9.488, 4.574, 21.73], [2.985, 8.067, 23.317], [2.767, 6.641, 19.558], [0.114, 4.481, 18.052], [9.492, 8.066, 21.732], [5.415, 2.756, 20.081], [2.981, 1.067, 23.314], [6.76, 1.069, 21.928], [9.268, 8.116, 19.591], [0.399, 9.817, 22.212], [5.65, 6.318, 22.216], [6.673, 6.334, 18.347], [4.084, 8.156, 19.589], [9.485, 1.073, 21.729], [1.514, 4.569, 21.927], [9.525, 9.821, 23.68], [9.523, 2.821, 23.681], [5.417, 6.445, 20.038], [9.527, 6.318, 23.687], [2.428, 7.606, 17.005], [5.04, 8.837, 14.686], [1.343, 6.276, 18.163], [9.293, 4.602, 19.576], [6.764, 4.57, 21.926], [5.561, 4.544, 18.098], [0.178, 2.859, 20.066], [8.407, 1.702, 17.814], [4.235, 1.068, 21.731], [7.086, 6.318, 23.744], [4.276, 9.82, 23.689], [0.071, 9.832, 20.12], [6.688, 9.691, 18.138], [8.231, 1.069, 23.313], [5.409, 9.814, 20.077], [4.276, 6.316, 23.685], [8.235, 8.068, 23.315], [1.519, 8.068, 21.925], [2.981, 4.566, 23.315], [7.083, 2.82, 23.742], [6.766, 8.067, 21.927], [5.646, 2.82, 22.215], [7.085, 9.817, 23.742], [9.491, 1.1, 19.576], [0.453, 1.114, 18.138], [5.647, 9.817, 22.216], [8.116, 2.896, 19.937], [6.513, 4.373, 13.962], [0.396, 2.819, 22.212], [5.726, 1.092, 18.164], [8.233, 4.569, 23.315], [1.51, 1.068, 21.925], [1.494, 2.88, 18.351], [0.398, 6.32, 22.216], [8.142, 10.014, 19.501], [6.114, 2.45, 13.945], [4.241, 8.074, 21.734], [4.273, 2.818, 23.684], [3.965, 6.559, 14.841], [8.187, 4.871, 15.566], [5.586, 7.15, 14.931], [7.869, 8.003, 18.072], [9.679, 1.133, 15.518], [7.39, 2.506, 15.646], [1.81, 1.948, 15.433], [0.76, 8.776, 15.387], [9.774, 10.457, 12.308], [0.342, 1.836, 14.323], [4.792, 9.094, 12.468], [4.515, 1.778, 15.022], [2.997, 9.838, 19.155], [8.109, 6.283, 19.833], [4.483, 6.809, 11.743], [6.584, 7.188, 13.315], [1.369, 9.665, 17.623], [3.959, 4.632, 19.535], [2.809, 2.633, 19.826], [0.868, 9.164, 11.617], [6.212, 5.232, 11.88]]}, "structure_after_r2SCAN": {"cell_angstrom": [10.5, 10.5, 29.0], "elements": "O Si O Si O O O Si Si Si Si O O O O O O O Si O O O O O O O O Si Si O O O Si Si Si Si O O O O O Si O Si Si O O Si O O O Si Si Si O O Si O O O O O O O O O O Si Si O O Si O O O O Hf O Hf O Hf O O O O O O O Hf O O O O Hf O Hf Hf Hf Hf Hf O O O O O O O O Hf Hf O O O O O O O O Hf Hf O O Hf O Hf O O Hf O Hf O Hf O O Hf O Hf O Hf Hf O Hf O O O Dy Ge O O O O O O Ge Dy O O O O O Dy Dy O Dy Dy", "tags": "111000110111011110001100110111010010110011110001111000000001000001000001122112111111121221121221221122221211112111222112122222222112112122121122111111111111111111111", "positions_angstrom": [[0.455, 5.211, 11.624], [5.025, 2.143, 10.802], [6.118, 2.504, 9.62], [8.991, 2.382, 6.358], [5.299, 9.043, 7.257], [9.316, 6.219, 5.272], [10.07, 6.886, 15.736], [8.259, 0.739, 11.816], [4.609, 7.704, 7.84], [8.049, 1.721, 15.912], [2.963, 1.759, 15.221], [1.961, 0.051, 10.48], [9.418, 9.768, 7.62], [7.455, 1.668, 12.842], [7.287, 5.381, 9.942], [2.682, 9.015, 12.741], [4.136, 5.293, 9.686], [3.86, 3.095, 8.146], [1.38, 1.75, 6.717], [6.755, 5.609, 5.265], [5.275, 3.403, 11.832], [4.372, 7.847, 9.442], [10.026, 8.776, 5.271], [5.055, 3.831, 6.006], [8.036, 9.581, 11.869], [8.318, 1.233, 10.276], [8.08, 2.36, 7.712], [3.565, 6.708, 10.313], [0.843, 5.482, 10.085], [1.945, 6.77, 10.161], [10.437, 7.407, 7.47], [2.876, 10.668, 15.52], [5.292, 5.45, 5.938], [2.692, 6.386, 6.289], [2.707, 0.995, 9.45], [8.342, 5.941, 8.898], [9.5, 4.842, 13.698], [9.927, 5.661, 9.376], [0.071, 2.704, 6.631], [8.96, 0.892, 5.654], [1.769, 4.256, 9.561], [10.217, 8.033, 14.628], [7.781, 5.169, 17.516], [8.005, 8.182, 12.722], [9.948, 10.167, 6.122], [8.339, 5.241, 7.457], [8.464, 3.611, 5.439], [7.351, 1.644, 8.996], [8.633, 6.807, 12.099], [0.32, 7.273, 13.233], [5.289, 0.728, 11.516], [4.161, 2.634, 6.624], [5.199, 0.071, 7.772], [8.218, 5.172, 5.838], [0.951, 0.298, 6.119], [2.693, 2.35, 5.952], [10.4, 7.28, 5.839], [2.547, 5.174, 7.382], [3.906, 0.121, 8.751], [10.27, 8.678, 9.89], [8.208, 7.57, 8.739], [5.4, 6.366, 7.305], [3.919, 6.022, 5.255], [6.625, 0.3, 8.48], [1.715, 1.569, 8.281], [3.461, 2.16, 10.349], [4.995, 1.237, 6.646], [9.597, 8.398, 8.47], [3.162, 4.442, 8.71], [3.12, 7.67, 7.183], [1.366, 6.71, 5.438], [10.007, 5.935, 12.685], [6.742, 6.964, 15.675], [1.733, 10.432, 23.305], [1.734, 6.934, 23.309], [7.257, 10.847, 15.913], [6.536, 3.489, 18.099], [1.731, 3.431, 23.305], [2.833, 8.793, 14.814], [2.644, 2.479, 16.609], [4.049, 1.669, 19.169], [-0.101, 8.667, 17.703], [2.282, 5.223, 17.465], [8.707, 8.517, 14.124], [5.159, 8.695, 17.536], [4.138, 5.184, 21.296], [0.013, 6.828, 19.538], [9.387, 5.189, 21.294], [2.884, 8.682, 22.881], [2.6, 7.299, 19.017], [-0.175, 4.983, 17.556], [9.391, 8.682, 21.296], [5.28, 3.372, 19.663], [2.88, 1.682, 22.878], [6.658, 1.684, 21.492], [9.104, 8.72, 19.172], [0.298, 10.432, 21.776], [5.548, 6.933, 21.78], [6.519, 6.92, 17.956], [3.938, 8.714, 19.187], [9.384, 1.688, 21.293], [1.413, 5.184, 21.491], [9.424, 10.436, 23.244], [9.422, 3.436, 23.245], [5.257, 7.059, 19.592], [9.426, 6.934, 23.251], [2.15, 8.191, 16.536], [4.96, 9.329, 14.31], [1.036, 6.842, 17.644], [9.129, 5.162, 19.197], [6.662, 5.185, 21.49], [5.366, 5.132, 17.666], [0.061, 3.456, 19.635], [8.198, 2.151, 17.452], [4.134, 1.683, 21.295], [6.985, 6.933, 23.308], [4.175, 10.434, 23.253], [-0.0, 10.448, 19.632], [6.52, 10.281, 17.782], [8.129, 1.684, 22.877], [5.327, 10.409, 19.626], [4.175, 6.931, 23.249], [8.134, 8.683, 22.88], [1.418, 8.683, 21.489], [2.88, 5.181, 22.879], [6.982, 3.436, 23.306], [6.665, 8.682, 21.491], [5.544, 3.435, 21.779], [6.984, 10.432, 23.306], [9.35, 1.682, 19.178], [0.22, 1.72, 17.645], [5.546, 10.432, 21.78], [7.971, 3.457, 19.504], [6.556, 4.768, 13.668], [0.295, 3.434, 21.776], [5.466, 1.715, 17.689], [8.132, 5.184, 22.879], [1.409, 1.683, 21.489], [1.275, 3.484, 17.869], [0.297, 6.934, 21.78], [8.012, 10.583, 19.128], [6.031, 2.862, 13.695], [4.14, 8.689, 21.298], [4.172, 3.433, 23.248], [3.966, 7.022, 14.68], [8.24, 5.284, 15.371], [5.547, 7.684, 14.668], [7.677, 8.609, 17.68], [9.483, 1.649, 15.073], [7.237, 3.016, 15.369], [1.589, 2.004, 14.126], [0.672, 9.336, 14.67], [9.92, 11.384, 12.409], [0.107, 1.829, 13.763], [4.687, 9.261, 12.099], [4.268, 2.29, 14.443], [2.915, 10.481, 18.741], [7.959, 6.866, 19.406], [4.294, 6.893, 11.71], [6.442, 7.737, 12.899], [1.247, 10.292, 17.398], [3.748, 5.26, 19.096], [2.72, 3.161, 19.206], [0.73, 9.357, 11.632], [6.126, 5.5, 11.688]]}, "notes_on_the_results": {"known_limit": "Where our DFT code holds a lanthanide's 4f shell in the core, it uses pslibrary's PAW files with an added f projector. That projector was set by agreement with VASP, so a repeat in VASP isn't wholly independent. "}, "run_times": ["melt and quench of 2 cells with the learned potential PET-MAD, 64 runs (165 atoms): 2,456 to 5,057 s each on 4 vCPUs (AMD EPYC, Intel Xeon).", "r²SCAN relaxation in our DFT code, 128 runs (165 atoms): 150 to 1,393 s each on 16 vCPUs (AMD EPYC, Intel Xeon).", "HSE06 single point in our DFT code, 3 runs (165 atoms): 461 to 1,679 s each on 16 vCPUs (AMD EPYC, Intel Xeon)."]}